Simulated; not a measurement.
{"formula": "YCoNiGa2", "space_group": "I-4m2", "property": "plasma frequency and Fermi velocity", "method": {"name": "r²SCAN", "program": "The DFT code and BoltzTraP2 26.3.1", "known_error": "In our tests on 28 metals, its plasma frequencies missed the measured ones by 13% in the median and were mostly too high, most of all in the magnets Fe and FeSn, at 1.7 and 2.6 times the measured."}, "notes": ["BoltzTraP2 interpolated the bands from 538 irreducible k-points. The sums over the Fermi surface are at 300 K, without spin–orbit coupling. The plasma frequency is Drude's, unscreened. All electrons are taken to have one mean free path λ, which isn't calculated. Correlations that make electrons heavier are left out.", "These are the figures of the magnetic order that is given, and can change much with that order.", "The remaining notes are on the crystal's structure and ground state.", "r²SCAN puts the magnetic metals Cr, Fe and Co too low in energy beside many of their compounds, so one that has been made can seem unstable, most of all where that element is among its competing phases.", "r²SCAN can give a metal moments that are too large, or that the real one lacks, and can choose the wrong order."], "values": {"plasma_frequency_eV": 3.91, "rms_fermi_velocity_1e5_m_per_s": 4.19, "resistivity_times_mean_free_path_1e-16_ohm_m2": 14.1, "lowest_plasma_frequency_eV": 3.79, "highest_plasma_frequency_eV": 4.14, "resistivity_times_mean_free_path_along_best_axis_1e-16_ohm_m2": 13.2, "resistivity_times_mean_free_path_along_worst_axis_1e-16_ohm_m2": 14.6}, "structure": {"cell": {"a": 4.081, "c": 9.736}, "sites": [["Y", "2a", 0, 0, 0], ["Co", "2c", 0, 0.5, 0.25], ["Ni", "2d", 0, 0.5, 0.75], ["Ga", "4e", 0, 0, 0.3689]], "relaxed_in": "r²SCAN", "starting_structure": "a calculated one from the Alexandria database"}, "ground_state": {"method": "r²SCAN", "program": "dft", "energy_above_hull_meV_per_atom": 80, "magnetic_order": "antiferromagnetic"}, "notes_on_the_results": {"notes": ["The plasma frequency is 3.79 eV in the ab plane and 4.14 along c, with a root mean square of 3.91. On their own k-mesh, these sums have 0.54 states per eV and atom at the Fermi level.", "The resistivity times λ is 14.6 × 10⁻¹⁶ Ω m² in the ab plane and 13.2 along c, with a harmonic mean of 14.1."]}, "run_times": {"this_property": ["r²SCAN single point with band energies, 5 runs (10 atoms, 576 k-points, spin-polarised): from 34 s (bands at 84 k-points) to 75 s (bands at 538 k-points) on 16 vCPUs (AMD EPYC), summing to 4.7 min.", "BoltzTraP2, band interpolation and Boltzmann transport, 3 runs (10 atoms, 12 bands): from 4 s (84 irreducible k-points) to 7 s (538 irreducible k-points) on 4 vCPUs (AMD EPYC), summing to 18 s.", "Together these used 77 vCPU-minutes."]}}